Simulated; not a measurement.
{"formula": "SrCa2S3", "space_group": "Immm", "property": "band gap", "method": {"name": "HSE06, without phonons or spin–orbit coupling, but for the values that name the coupling", "program": "dft", "known_error": "In our tests on 150 semiconductors to which it gave 1 to 4 eV, HSE06 missed the measured gap by 0.3 eV on average, and was up to about 1 eV too narrow in ionic ones."}, "notes": ["HSE06's band edges were sought on its k-mesh, at points where the ground state's bands lie at or near their edges, and where its own levels pointed to a narrower gap. So a place that symmetry doesn't fix is usually taken from those bands, and is only rough.", "Coordinates of k are in the reciprocal axes of the conventional cell."], "caution": "The crystal's structure or ground state is in some doubt; see the notes after the results.", "values": {"band_gap_eV": 3.42, "gap_type": "indirect", "valence_top_at": "Γ", "conduction_bottom_at": "zone-boundary point k = (0, 0, 1)", "least_direct_gap_eV": 3.98, "least_direct_gap_at": "near k = (0, 0, 0.84)", "band_gap_with_spin_orbit_eV": 3.39}, "structure": {"cell": {"a": 4.104, "b": 5.835, "c": 12.338}, "sites": [["Sr", "2a", 0, 0, 0], ["Ca", "4i", 0, 0, 0.3333], ["S", "2d", 0.5, 0, 0.5], ["S", "4j", 0.5, 0, 0.1744]], "relaxed_in": "r²SCAN", "starting_structure": "a calculated one from the Alexandria database"}, "ground_state": {"method": "r²SCAN", "program": "dft", "energy_above_hull_meV_per_atom": 18, "band_gap_eV": 2.84, "magnetic_order": "none"}, "notes_on_the_results": {"notes": ["The gap with spin–orbit coupling is HSE06's, less the 0.03 eV that the coupling takes from the gap in r²SCAN on this structure.", "The remaining notes are on the crystal's structure and ground state.", "Another structure of this formula, one from OQMD in space group P-3m1, lies 6 meV per atom below the crystal."]}, "run_times": {"this_property": ["HSE06 single point with band energies (6 atoms, 72 k-points, bands at 3 k-points): 9 s on 16 vCPUs (AMD EPYC).", "r²SCAN+SOC single point with band energies (6 atoms, 64 k-points, with a search for the band edges over many further k-points): 7 s on 16 vCPUs (AMD EPYC).", "Together these used 4.3 vCPU-minutes.", "Of these, the runs added for a study of the band edges with spin–orbit coupling (methods run: r²SCAN+SOC) used 1.9 vCPU-minutes.", "A calculation may also rest on runs that weren't added for it."]}}